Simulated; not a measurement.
{"formula": "AgZnPS4", "space_group": "Pna2_1", "property": "point defect", "of": {"defect": "Zn on S's site", "site": ["S", "4a", 0.113, 0.7482, 0.3295]}, "method": {"name": "HSE06 supercell at one k-point, with the atoms held where r²SCAN left them after a search in PBEsol, and corrected for its size", "program": "VASP 6.6.1, with our DFT code for the band gap and the permittivities, and pydefect 0.10.1 for the correction"}, "notes": ["The remaining notes are on the crystal's structure and ground state.", "r²SCAN puts Cu's and Ag's filled d levels too high, so such a compound's gap is typically 0.6 to 1.1 eV too narrow, and can close."], "caution": "Some of these results are doubtful; see the notes after them.", "values": {"host_band_gap_eV": 3.4, "stable_charges": [2, 1, 0, -2], "transition_levels": [{"charges": "+2/+1", "above_valence_band_eV": 1.18, "below_conduction_band_eV": 2.22}, {"charges": "+1/0", "above_valence_band_eV": 1.28, "below_conduction_band_eV": 2.12}, {"charges": "0/-2", "above_valence_band_eV": 2.12, "below_conduction_band_eV": 1.27}]}, "structure": {"cell": {"a": 12.589, "b": 7.609, "c": 6.117}, "sites": [["Ag", "4a", 0.0731, 0.2195, 0], ["Zn", "4a", 0.1589, 0.4846, 0.4966], ["P", "4a", 0.0952, 0.7314, 0.9945], ["S", "4a", 0.0624, 0.2326, 0.4133], ["S", "4a", 0.113, 0.7482, 0.3295], ["S", "4a", 0.168, 0.9465, 0.8549], ["S", "4a", 0.1696, 0.5099, 0.881]], "relaxed_in": "r²SCAN", "starting_structure": "a measured one from the Crystallography Open Database"}, "ground_state": {"method": "r²SCAN", "program": "our DFT code", "energy_above_hull_meV_per_atom": 0, "magnetic_order": "none"}, "notes_on_the_results": {"notes": ["Charges from +4 to −4 were calculated, in a supercell of 56 atoms whose images lie 9.8 Å apart. There, at one mean-value k-point, away from Γ, VASP relaxed 33 defect structures with PBEsol, and then, with r²SCAN, the best at each charge that the defect held. A relaxation stops, often at its first step in the second functional, once it is predicted to gain under 4 meV more in the first or 8 meV in the second, and that gain is counted. One that runs out of steps may have up to 50 meV left. The size correction (after Kumagai and Oba) uses a static permittivity of 8.4 to 8.7 by axis. Of three sites it is on the one that is lowest at a charge of −4, by 0.05 and 1.70 eV in PBEsol. Its other charges were started only there, and on another site its levels may differ. Of the four sites that S has, only three were calculated.", "VASP then ran HSE06 on eight of the defect's structures and on the perfect cell, with the atoms held. Those are the states that were stable in r²SCAN or might become so, and the hybrid hasn't tested any other charge. The valence-band top is the perfect cell's highest level, moved by r²SCAN's step from its k-point to the true top, and the gap of 3.4 eV is HSE06's by our DFT code.", "As the Fermi level rises through the gap, the defect's charge goes from +2 to +1, then 0, then −2. (+2/+1) lies 1.18 eV above the valence-band top and 2.22 eV below the conduction-band bottom. (+1/0) lies 1.28 eV above the valence-band top and 2.12 eV below the conduction-band bottom. (0/−2) lies 2.12 eV above the valence-band top and 1.27 eV below the conduction-band bottom. It takes more than one electron at once (negative U), and there the charge −1 lies 0.31 eV higher.", "Counting from the valence-band top, the study from r²SCAN's energies, in the same gap, has (+2/+1) at 1.07 eV; (+1/0) at 1.30 eV; (0/−2) at 2.03 eV; (−2/−4) at 3.30 eV.", "At a charge of −2, it has 1 S at 2.19 Å, 1 P at 2.35 Å, 1 Zn at 2.39 Å and 1 Ag at 2.52 Å, where S had 1 P at 2.07 Å, 1 Zn at 2.32 Å and 1 Ag at 2.58 Å, and lies 0.4 Å off the site, and one S atom has moved 0.9 Å towards the defect's site. At a charge of 0, it has 3 S at 2.38 to 2.90 Å, 1 Ag at 2.54 Å and 1 Zn at 2.62 Å, where S had 1 P at 2.07 Å, 1 Zn at 2.32 Å and 1 Ag at 2.58 Å (of which 1 P is now 3.62 Å away), and lies 1.7 Å off the site, and one Ag atom has moved 1.0 Å towards the defect's site. At a charge of +1, with one unpaired electron and 52% of the atoms' spin on one P, one Ag and one Zn, it has 3 S at 2.37 to 2.56 Å and 1 Ag at 2.54 Å, where S had 1 P at 2.07 Å, 1 Zn at 2.32 Å and 1 Ag at 2.58 Å (of which 1 Zn is now 3.37 Å away and 1 P is now 3.59 Å away), and lies 1.9 Å off the site, and one Ag atom has moved 1.3 Å towards the defect's site. At a charge of +2, it has 3 S at 2.33 to 2.37 Å and 1 Ag at 2.70 Å, where S had 1 P at 2.07 Å, 1 Zn at 2.32 Å and 1 Ag at 2.58 Å (of which 1 Zn is now 4.22 Å away and 1 P is now 3.60 Å away), and lies 2.2 Å off the site, and one Ag atom has moved 1.3 Å towards the defect's site.", "Not every starting structure settled in the search for a distortion that traps a hole at a charge of −4, so a lower state at a charge of −3 may have been missed.", "At a charge of +2 it has moved so far that it is really an interstitial beside a vacancy. Only the nearest neighbours are listed, so longer bonds may be left out.", "The charge +1 is stable by only 0.05 eV, which is within this method's error, so it may not be stable at all. HSE06 often makes so wide a gap too narrow, by a few tenths of an eV or, in the widest, by over 2 eV, so levels may lie further from one edge or both than is given, and one just inside the true gap may be missed."], "on_the_method": {"known_error": "This sort of defect wasn't checked systematically, but donors' levels deeper than 0.1 eV were 0.3 eV from measured ones on average, and anion vacancies' 0.5 eV."}}, "run_times": {"this_property": ["Our DFT code, r²SCAN single point (28 atoms, 18 k-points): 26 s on 4 vCPUs (AMD EPYC).", "Our DFT code, HSE06 single point with band energies (28 atoms, 18 k-points, bands at 5 k-points): 3.5 min on 32 vCPUs (AMD EPYC).", "Our DFT code, r²SCAN single point with band energies (28 atoms, 32 k-points, bands at 4 k-points): 37 s on 4 vCPUs (AMD EPYC).", "Our DFT code, r²SCAN DFPT Γ-point phonons, permittivity and Born charges with their ground state (28 atoms, 36 k-points, further k-points of its own for the field's response): 5.1 min on 16 vCPUs (AMD EPYC).", "pydefect, finite-size charge corrections, 43 runs: 2 to 4 s each on 4 vCPUs, summing to 95 s.", "Its runs, timed or not, include those on the perfect crystal, and the semilocal search for the defect's structures."]}}